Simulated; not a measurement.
{"formula": "Ga7Sn", "space_group": "Fm-3m", "property": "orbital make-up of the electronic states", "method": {"name": "r²SCAN, with Löwdin's projections of the states", "program": "our DFT code", "known_error": "In our tests on 61 crystals, our DFT code and VASP agreed within 0.05 eV on a centre and 1 point on a share nine times in ten, but another choice of orbitals often changes a share by 10 to 60% of itself, and typically moves a centre by 0.1 eV, or by 0.3 for an early metal's d and 0.7 for a metal's p."}, "notes": ["Our DFT code projects the states on free atoms' orbitals, made orthogonal by Löwdin's method, and our own script averages over energy, so counts and shares are approximate.", "A shell's centre is the mean energy of the middle 80% of its filled states, over all its element's atoms, and its marks are the means around their 10% and 90% points. Its count includes its share of the bonds, so a formally empty shell has one too.", "Energies are from the Fermi level, and states are counted down to −17 eV. A shell may have gaps between its marks, so its centre is a mean and needn't be a level. Weight in a distant band can pull a mark far out, and the centre too.", "Densities of states are of both spins, and are converged to about 5%, except beside narrow peaks and in dips. Those at the Fermi level are averaged over about 0.1 eV, so beside a steep edge they take in its tail.", "The rest of the states lies in shells that aren't named, such as most elements' outer s, or in no orbital, as between the atoms.", "These states are calculated without spin–orbit coupling, which would split Sn 5p.", "The remaining notes are on the crystal's structure and ground state.", "r²SCAN puts grey tin, the reference for Sn, about 0.1 eV per atom too far below white tin, the metal (against the real difference in Mehl et al., arXiv:2010.07168). So a metal's formation energy can be about 0.1 eV too high for each Sn atom, as our fit to measured intermetallics also finds, with a wide scatter. That changes its energy above the hull only where elemental Sn is a competing phase."], "structure": {"cell": {"a": 8.52}, "sites": [["Ga", "4a", 0, 0, 0], ["Ga", "24d", 0, 0.25, 0.25], ["Sn", "4b", 0.5, 0.5, 0.5]], "relaxed_in": "r²SCAN", "starting_structure": "a calculated one from the Alexandria database"}, "values": {"filled_shells": {"Ga 4s": {"electrons_per_atom": 1.3, "centre_eV": -5.01, "lower_mark_eV": -9.6, "upper_mark_eV": -1.1}, "Ga 4p": {"electrons_per_atom": 1.7, "centre_eV": -4.34, "lower_mark_eV": -9.4, "upper_mark_eV": -0.7}, "Sn 5s": {"electrons_per_atom": 1.4, "centre_eV": -6.57, "lower_mark_eV": -10.8, "upper_mark_eV": -1.5}, "Sn 5p": {"electrons_per_atom": 2.2, "centre_eV": -4.19, "lower_mark_eV": -8.8, "upper_mark_eV": -0.7}}, "states_at_the_fermi_level_per_eV_per_atom": 0.4, "mean_states_per_eV_per_atom_in_ranges_from_the_fermi_level": {"−1.5 to 0 eV": 0.38, "−0.3 to 0 eV": 0.44, "0 to 0.3 eV": 0.36, "0 to 1.5 eV": 0.4}, "shares_at_the_fermi_level_percent": {"Ga 4p": 56, "Ga 4s": 28, "Sn 5p": 10, "Sn 5s": 3, "the rest": 3}, "states_at_the_fermi_level_per_eV_per_atom_of_its_element": {"Ga 4s": 0.13, "Ga 4p": 0.26, "Sn 5s": 0.1, "Sn 5p": 0.32}}, "ground_state": {"method": "r²SCAN", "program": "our DFT code", "energy_above_hull_meV_per_atom": 188, "magnetic_order": "none"}, "notes_on_the_results": {"notes": ["Within 1.5 eV of the Fermi level the density of states, per eV and atom and averaged over about 0.1 eV, is highest (0.44) at +0.80 eV. Within 1.5 eV of the Fermi level it is lowest (0.29) at −0.85 eV."]}, "run_times": {"this_property": ["Our DFT code, r²SCAN single point with density of states (8 atoms, 7×7×7 k-mesh, 14×14×14 k-mesh for the density of states): 18 s on 4 vCPUs (AMD EPYC)."]}}